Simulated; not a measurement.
{"formula": "Co10Ge3O16", "space_group": "R-3m", "property": "lattice thermal conductivity", "of": {"temperature_K": 600}, "method": {"name": "the phonons' Boltzmann equation with three-phonon, four-phonon and isotope scattering but none by spins, and wave-like tunnelling between branches, on forces from r²SCAN+U", "program": "The DFT code, phono3py 4.13 and FourPhonon 1.3, with our own scripts for the force constants", "known_error": "In our test of r²SCAN near 300 K on 7 crystals with such strongly damped phonons, it was typically a factor of 1.4 from the measured value, and mostly too low. None of those was a metal or a magnet, or held hydrogen."}, "notes": ["The conductivity is a mean over directions, for the perfect lattice as it is at 0 K, whether or not that survives to this temperature.", "The force constants were fitted to the forces in 50 randomly displaced supercells, with Born charges found by perturbation theory with PBEsol+U, on the crystal as relaxed in that, with a U of 3.32 eV on Co.", "The strongest bonds set the cubic forces' share, which says little of a loosely held atom.", "The carriers' medians are weighted by the heat that each mode carries, and that of the free path needn't be the product of the other two. These medians follow whichever modes still carry the heat, so more scattering can raise them.", "Branches are counted from the lowest at each wavevector.", "The phonons' mesh has 225 wavevectors, and a listed mode's share of the heat is that of all its equivalent wavevectors together. The modes nearest Γ also stand for the longer waves that the mesh misses, so their shares, and those of the lowest frequencies, depend on the mesh.", "Tunnelling between branches is in the conductivity, and is left out of the shares of the heat and of the medians.", "An element's sites are numbered in the order in which the structure lists them.", "The heat capacity and the diffusivity too are the vibrations' alone.", "Wavevectors q are in the reciprocal axes of the conventional cell.", "The remaining notes are on the crystal's structure and ground state.", "In our tests on oxides, the gap in r²SCAN with a U missed measured ones by 0.5 eV on average, and was about as often too wide as too narrow.", "r²SCAN+U can choose the wrong magnetic order, or give one to a crystal that really has none."], "caution": "Some of these results are doubtful; see the notes after them.", "structure": {"cell": {"a": 5.961, "c": 28.994}, "sites": [["Co", "3a", 0, 0, 0], ["Co", "9d", 0.5, 0, 0.5], ["Co", "18h", 0.1633, 0.8367, 0.5853], ["Ge", "3b", 0, 0, 0.5], ["Ge", "6c", 0, 0, 0.311], ["O", "6c", 0, 0, 0.1236], ["O", "6c", 0, 0, 0.3727], ["O", "18h", 0.1496, 0.8504, 0.4622], ["O", "18h", 0.1639, 0.8361, 0.7079]], "relaxed_in": "r²SCAN+U (U = 2.3 eV on Co)", "starting_structure": "a measured one from the Crystallography Open Database"}, "values": {"conductivity_W_per_m_K": 4.9, "conductivity_by_axis_W_per_m_K": {"a": 4.8, "b": 4.8, "c": 4.9}, "isotopically_pure_conductivity_W_per_m_K": 4.9, "conductivity_in_100_nm_grains_W_per_m_K": 3.8, "conductivity_by_axis_within_one_100_nm_grain_W_per_m_K": {"a": 3.9, "b": 3.9, "c": 3.6}, "frequency_below_which_heat_is_carried_in_100_nm_grains_cm-1": {"50%": 89, "90%": 190}, "percent_of_heat_by_the_lowest_three_branches_in_100_nm_grains": 66, "lattice_thermal_diffusivity_mm2_per_s": 1.3, "isochoric_heat_capacity_MJ_per_m3_K": 3.77, "heat_carriers": {"median_free_path_nm": 26, "median_speed_km_per_s": 3.5, "median_lifetime_ps": 6.5, "percent_of_heat_capacity_that_carries_half_the_heat": 0.54}, "frequency_below_which_heat_is_carried_cm-1": {"50%": 83, "90%": 166}, "percent_of_heat_by_frequency_cm-1": {"0 to 50": 23, "50 to 75": 20, "75 to 100": 30, "100 to 125": 11, "125 to 150": 4, "150 to 175": 4, "175 to 200": 2, "200 to 225": 1, "225 to 250": 1, "over 250": 4}, "percent_of_heat_by_branch": {"1": 20, "2": 26, "3": 27, "4": 8, "5": 4, "6": 1, "7 to 87": 15}, "modes_that_carry_the_most_heat": [{"branch": 3, "at": "q = (0, 1/5, 1/3)", "equivalent_wavevectors": 6, "frequency_cm-1": 93, "speed_km_per_s": 6.6, "lifetime_ps": 7.7, "percent_of_heat": 6.3}, {"branch": 3, "at": "q = (0, 0, 1/3)", "equivalent_wavevectors": 2, "frequency_cm-1": 27, "speed_km_per_s": 7.0, "lifetime_ps": 80, "percent_of_heat": 5.7}, {"branch": 3, "at": "q = (1/5, 0, 0)", "equivalent_wavevectors": 6, "frequency_cm-1": 89, "speed_km_per_s": 6.6, "lifetime_ps": 5.8, "percent_of_heat": 5.3}, {"branch": 1, "at": "q = (1/5, 0, 2/3)", "equivalent_wavevectors": 6, "frequency_cm-1": 54, "speed_km_per_s": 3.5, "lifetime_ps": 22, "percent_of_heat": 4.0}, {"branch": 2, "at": "q = (1/5, 0, 1/3)", "equivalent_wavevectors": 6, "frequency_cm-1": 49, "speed_km_per_s": 3.5, "lifetime_ps": 15, "percent_of_heat": 3.6}, {"branch": 2, "at": "q = (1/5, 0, 2/3)", "equivalent_wavevectors": 6, "frequency_cm-1": 55, "speed_km_per_s": 3.5, "lifetime_ps": 19, "percent_of_heat": 3.5}, {"branch": 1, "at": "q = (1/5, 0, 1/3)", "equivalent_wavevectors": 6, "frequency_cm-1": 49, "speed_km_per_s": 3.6, "lifetime_ps": 12, "percent_of_heat": 3.0}, {"branch": 3, "at": "q = (1/5, 0, 1/3)", "equivalent_wavevectors": 6, "frequency_cm-1": 92, "speed_km_per_s": 6.5, "lifetime_ps": 3.6, "percent_of_heat": 2.9}], "heat_capacity_weighted_anharmonic_linewidth_percent_of_frequency": 4.8, "cubic_forces_at_classical_thermal_displacements_percent_of_harmonic": 23, "four_phonon_percent_of_heat_carrying_phonons_scattering": 9, "tunnelling_percent_of_conductivity": 19}, "ground_state": {"method": "r²SCAN+U", "program": "dft", "energy_above_hull_meV_per_atom": 0, "magnetic_order": "ferrimagnetic"}, "notes_on_the_results": {"notes": ["Those differ slightly, which adds to the error of any difference between the runs, and can by itself fail a check.", "The forces are those of the ferrimagnetic state that was calculated, at 0 K. Its spins or orbitals then have less symmetry than the crystal, so the fit averages the force constants over their domains, and misses the harmonic forces by 3.2%. Heat that the spins carry is left out, and so is their scattering of phonons. That scattering would lower the lattice's part, above all where the spins are disordered. In our test at 300 K, MnF₂, MnO and MnTe, and NiO and Fe₂O₃ with a U, came out at 0.7 to 1.4 times their measured conductivities, but Cr₂O₃ at 3.4 times.", "The conductivity would be 8% higher without four-phonon scattering, and unchanged in the relaxation-time approximation.", "Our own correction for the longest sound waves, which phono3py's mesh samples poorly, gives 4% of the conductivity.", "The grains' walls are taken to scatter every phonon. The conductivity in grains includes 0.91 W/(m K) of tunnelling, which was calculated again with the walls' scattering added to the modes' widths. The values by axis within one grain include tunnelling.", "Tunnelling isn't calculated again for the mean values without four-phonon scattering and with one isotope of each element, but is held at 0.91 W/(m K).", "By the fitted force constants, the lowest optical mode at Γ is 104 cm⁻¹, moving the atoms mostly perpendicular to c, with 53% of its kinetic energy on Co (35% on Co2 and 15% on Co1), 28% on Ge (18% on Ge2) and 20% on O; and the lowest mode of the waves that double the cell, at q = (0, 0, 3/2), is 59 cm⁻¹, moving the atoms mostly perpendicular to c, with 61% of its kinetic energy on Co (35% on Co2 and 27% on Co3), 23% on O (16% on O3) and 15% on Ge (14% on Ge1). A mode can be low because its atoms are heavy, so these shares needn't show which atom is held most loosely.", "At 600 K its phonons are strongly damped. Heat then also shifts their frequencies, which is left out, and can change the value by a third or more.", "A separate calculation of its harmonic spectrum, by frozen waves, found no imaginary mode at its own wavevectors."]}, "run_times": {"this_property": ["Drawing of randomly displaced supercells: 3 s on 4 vCPUs (AMD EPYC).", "r²SCAN+U single point, with its SCF unconverged, 13 runs (spin-polarised): from 11 min (87 atoms, 2×2×2 k-mesh) to 29 min (145 atoms, 4 k-points) on 16 vCPUs (AMD EPYC), summing to 4.3 h.", "r²SCAN+U single point, 13 runs (spin-polarised): from 32 min (87 atoms, 2×2×2 k-mesh) to 2.2 h (145 atoms, 4 k-points) on 32 vCPUs, summing to 17 h.", "r²SCAN+U single point (87 atoms, 2 k-points, spin-polarised): 18 min on 16 vCPUs (AMD EPYC).", "r²SCAN+U single point, 39 runs (spin-polarised): from 54 s (87 atoms, 2 k-points) to 24 min (145 atoms, 6 k-points) on 16 vCPUs (AMD EPYC), summing to 4.0 h.", "r²SCAN+U single point (116 atoms, 2 k-points, spin-polarised): 93 s on 32 vCPUs (AMD EPYC).", "PBEsol+U single point, 2 runs (29 atoms, 32 k-points, spin-polarised): 39 to 40 s each on 4 vCPUs (AMD EPYC).", "PBEsol+U search for the lowest filling of the orbitals, 2 runs (29 atoms, 15 k-points, spin-polarised, light settings): 7.3 to 9.6 min each on 4 vCPUs (AMD EPYC).", "PBEsol+U relaxation (29 atoms, 32 k-points, spin-polarised, 6 steps): 62 s on 16 vCPUs (AMD EPYC).", "PBEsol+U single point, 2 runs (29 atoms, 32 k-points, spin-polarised): 37 to 78 s each on 4 vCPUs (AMD EPYC).", "PBEsol+U relaxation, 2 runs (29 atoms, spin-polarised): 47 s (32 k-points, 6 steps) and 84 s (160 k-points, 2 steps) on 16 vCPUs (AMD EPYC).", "PBEsol+U single point with band energies, 2 runs (29 atoms, 160 k-points, spin-polarised): 50 s (bands at 21 k-points) and 73 s (bands at 78 k-points) on 16 vCPUs (AMD EPYC).", "PBEsol+U DFPT permittivity and Born charges with their ground state (29 atoms, 64 k-points, 64-point k-mesh for the field's response in a reduced basis, spin-polarised): 12 min on 16 vCPUs (AMD EPYC).", "phono3py and FourPhonon, phonon Boltzmann transport with three-phonon scattering and randomly sampled four-phonon processes, after a fit of force constants to given forces (29 atoms, 225 three-phonon q-points): 9.3 min on 16 vCPUs (AMD EPYC).", "Together these used 682 vCPU-hours."]}}